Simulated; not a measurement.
{"formula": "Ba2YbRuO6", "space_group": "Fm-3m", "property": "band gap and magnetic moments under pressure", "method": {"name": "r²SCAN, from cells of slightly less and more volume with the shape and atoms relaxed, at 0 K", "program": "dft", "known_error": "In our tests of r²SCAN on nine mostly stiff crystals without moments, the gap's dE/d ln V was on average 1.0 eV from the measured one and its dE/dP 7 meV per GPa, though a soft crystal's error per GPa can be many times that, and those tests say nothing of a magnet's slopes."}, "notes": ["The values leave out spin–orbit coupling.", "The remaining notes are on the crystal's structure and ground state.", "r²SCAN binds trivalent Yb too weakly, by about 0.6 eV for each Yb atom beyond its usual error, and divalent YbCl₂ by 0.4, in our tests against measurement. It also puts Yb's filled 4f levels too high, which narrows the gap of a compound of divalent Yb or closes it.", "Beside the open 4f shell of trivalent Ce, Eu or Yb, the gap in r²SCAN usually opens at the 4f levels, and was 4 to 8 times too narrow in our tests on five oxides.", "r²SCAN can choose the wrong magnetic order, or give one to a crystal that really has none."], "caution": "The crystal's structure or ground state is in some doubt; see the notes after the results.", "values": {"gap_slope_with_pressure_meV_per_GPa": 18.9, "gap_slope_with_log_volume_eV": -2.86, "least_direct_gap_slope_with_log_volume_eV": -2.91, "log_moment_slope_with_log_volume": 0.08, "hydrostatic_bulk_modulus_GPa": 152}, "structure": {"cell": {"a": 8.292}, "sites": [["Ba", "8c", 0.25, 0.25, 0.25], ["Yb", "4a", 0, 0, 0], ["Ru", "4b", 0.5, 0.5, 0.5], ["O", "24e", 0.264, 0, 0]], "relaxed_in": "r²SCAN", "starting_structure": "a calculated one from the Materials Project"}, "ground_state": {"method": "r²SCAN", "program": "dft", "energy_above_hull_meV_per_atom": 0, "band_gap_eV": 0.56, "magnetic_order": "antiferromagnetic"}, "notes_on_the_results": {"notes": ["With 2% less and more volume (steps of 0.02 in ln V), and the shape and atoms relaxed, in the same magnetic order, the pressure changes by +3.17 and −2.89 GPa, which is a bulk modulus of 152 GPa.", "The r²SCAN gap changes by +57 meV when squeezed and by −58 meV when stretched, so dE/d ln V is −2.86 eV and dE/dP is 18.9 meV per GPa.", "The least direct gap changes by +57 meV when squeezed and by −59 meV when stretched, so its dE/d ln V is −2.91 eV and its dE/dP is 19.2 meV per GPa.", "The integral of the spin density's size, which is 0.39 μB per atom, changes by −0.18% when squeezed and by +0.13% when stretched, so d ln m/d ln V is 0.08.", "The remaining notes are on the crystal's structure and ground state.", "A distortion to a lower symmetry shifts atoms by up to 0.02 Å, which is averaged out in the structure that is given.", "The ground state leaves out spin–orbit coupling, which is strong on Ru, and can change or remove the moments, and with them the order and any gap."]}, "run_times": {"this_property": ["r²SCAN relaxation in a fixed cell, 6 runs (20 atoms, 150 k-points, spin-polarised): from 1.9 min (1 step) to 5.7 min (4 steps) on 16 vCPUs (AMD EPYC), summing to 24 min.", "r²SCAN relaxation in a fixed cell (20 atoms, 150 k-points, spin-polarised, 1 step): 5.2 min on 32 vCPUs (AMD EPYC).", "r²SCAN relaxation in a fixed cell, with its SCF unconverged (20 atoms, 150 k-points, spin-polarised): 3.2 min on 16 vCPUs (AMD EPYC).", "r²SCAN single point with band energies, 3 runs (20 atoms, 150 k-points, bands at 60 k-points, spin-polarised): 2.2 to 3.3 min each on 16 vCPUs (AMD EPYC), summing to 7.8 min.", "Together these used 12 vCPU-hours."]}}